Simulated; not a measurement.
{"series": "ZrO2 with n La on cation sites, n Y on cation sites and n anion vacancies, in a cell of 32 formula units, stress-free", "what_changes": "the number n", "about": "These values are gathered from the members' own records, and the series may have further members that aren't given here. A pair of members is compared in the methods that have both. The methods disagree on it if two put it in opposite orders, each by more than any stated margin, and it's otherwise too close to tell if one is within that margin. Signs are counted likewise. A percentage is null where the mean size is within the margin. Agreement between methods doesn't show that they're right.", "quantities": [{"quantity": "the monoclinic (P2₁/c) phase's energy over the polar phase's, in meV per formula unit", "methods_and_checks": ["DFT, from structures that the learned potential PET-MAD proposed. Each semilocal functional has its own relaxations, and any other method is a single point on those of r²SCAN+rVV10. The nearest checks against measurements follow, for r²SCAN+rVV10. The tetragonal phase's energy over the monoclinic's at 0 K, against the heats of that change in hot HfO2 and ZrO2: 28% too high on 2 values (mark 30%); the change is 98% off. This missed our marks. Whether the dopants with which one lab found a high remanent polarisation (Y, La, Sr, Ba, Nd, Sm and Er) favour polar over monoclinic HfO2, at 6.25%, more than those with a low one (Al, Ga, In, Mg, Co and Ni): 42 of 42 pairs go the right way. This met our marks. The order within either group wasn't tested. Which way HfO2's phases move with more Y, Sr, Ba, Mg or Ce, against experiment: 5 of 6 go the right way. This met our marks. The wrong one is Mg's."], "members": [{"member": "n = 0 (Zr32O64)", "r²SCAN+rVV10": -34.2, "r²SCAN": -50.4, "PBEsol": -52.7, "LDA": -39.5, "HSE06": -62.7, "RPA@r²SCAN": -39.3}, {"member": "n = 1 (Zr30LaYO63)", "r²SCAN+rVV10": -16.8, "r²SCAN": -32.7, "PBEsol": -34.4, "LDA": -20.6, "HSE06": -44.6}, {"member": "n = 2 (Zr28La2Y2O62)", "note": "The polar phase isn't kept in LDA. Its own record lists a doubt. The cell that is listed as the polar phase is strongly distorted, and lies 29% of the way to the tetragonal phase.", "r²SCAN": -16.6, "PBEsol": -17.3, "HSE06": -26.7}]}, {"quantity": "the tetragonal (P4₂/nmc) phase's energy over the polar phase's, in meV per formula unit", "methods_and_checks": ["DFT, from structures that the learned potential PET-MAD proposed. Each semilocal functional has its own relaxations, and any other method is a single point on those of r²SCAN+rVV10. The nearest checks against measurements follow, for r²SCAN+rVV10. The tetragonal phase's energy over the monoclinic's at 0 K, against the heats of that change in hot HfO2 and ZrO2: 28% too high on 2 values (mark 30%); the change is 98% off. This missed our marks. Whether the dopants with which one lab found a high remanent polarisation (Y, La, Sr, Ba, Nd, Sm and Er) favour polar over monoclinic HfO2, at 6.25%, more than those with a low one (Al, Ga, In, Mg, Co and Ni): 42 of 42 pairs go the right way. This met our marks. The order within either group wasn't tested. Which way HfO2's phases move with more Y, Sr, Ba, Mg or Ce, against experiment: 5 of 6 go the right way. This met our marks. The wrong one is Mg's."], "members": [{"member": "n = 0 (Zr32O64)", "r²SCAN+rVV10": 26.8, "r²SCAN": 30.4, "PBEsol": 26.0, "LDA": 10.1, "HSE06": 31.7, "RPA@r²SCAN": 24.3}, {"member": "n = 1 (Zr30LaYO63)", "r²SCAN+rVV10": 2.9, "r²SCAN": 6.8, "PBEsol": 1.9, "LDA": -14.6, "HSE06": 5.9}, {"member": "n = 2 (Zr28La2Y2O62)", "note": "The polar phase isn't kept in LDA. Its own record lists a doubt. The cell that is listed as the polar phase is strongly distorted, and lies 29% of the way to the tetragonal phase.", "r²SCAN": -25.2, "PBEsol": -31.7, "HSE06": -25.6}]}, {"quantity": "the polar phase's gap, in eV", "methods_and_checks": ["DFT, from structures that the learned potential PET-MAD proposed. Each semilocal functional has its own relaxations, and any other method is a single point on those of r²SCAN+rVV10. The gap counts a defect's level. The nearest checks against measurements follow. The HSE06 gap, against a film of Hf0.5Zr0.5O2: 6% too high on 1 value (mark 10%). This met our marks."], "members": [{"member": "n = 0 (Zr32O64)", "r²SCAN+rVV10": 4.4, "r²SCAN": 4.4, "PBEsol": 3.87, "LDA": 3.9, "HSE06": 5.52, "G₀W₀@r²SCAN": 5.76}, {"member": "n = 1 (Zr30LaYO63)", "r²SCAN+rVV10": 3.81, "r²SCAN": 3.84, "PBEsol": 3.36, "LDA": 3.34, "HSE06": 4.86}, {"member": "n = 2 (Zr28La2Y2O62)", "note": "The polar phase isn't kept in LDA. Its own record lists a doubt. The cell that is listed as the polar phase is strongly distorted, and lies 29% of the way to the tetragonal phase.", "r²SCAN+rVV10": 4.09, "r²SCAN": 4.1, "PBEsol": 3.62, "HSE06": 5.18}], "agreement": {"margin": 0.03, "all methods": {"on_each_member's_sign": {"agree": 3, "disagree": 0}, "on_each_pair's_order": {"agree": 3, "disagree": 0}}, "r²SCAN against r²SCAN+rVV10": {"on_each_member's_sign": {"agree": 3, "disagree": 0}, "on_each_pair's_order": {"agree": 3, "disagree": 0}, "mean_difference": 0.0133, "mean_absolute_difference_as_percent_of_the_mean_size": 0.3, "mean_absolute_difference_in_changes_between_members_as_percent_of_their_mean_size": 5.1}, "PBEsol against r²SCAN+rVV10": {"on_each_member's_sign": {"agree": 3, "disagree": 0}, "on_each_pair's_order": {"agree": 3, "disagree": 0}, "mean_difference": -0.483, "mean_absolute_difference_as_percent_of_the_mean_size": 11.8, "mean_absolute_difference_in_changes_between_members_as_percent_of_their_mean_size": 13.6}, "HSE06 against r²SCAN+rVV10": {"on_each_member's_sign": {"agree": 3, "disagree": 0}, "on_each_pair's_order": {"agree": 3, "disagree": 0}, "mean_difference": 1.09, "mean_absolute_difference_as_percent_of_the_mean_size": 26.5, "mean_absolute_difference_in_changes_between_members_as_percent_of_their_mean_size": 11.9}, "LDA against r²SCAN+rVV10": {"on_each_member's_sign": {"agree": 2, "disagree": 0}, "on_each_pair's_order": {"agree": 1, "disagree": 0}, "mean_difference": -0.485, "mean_absolute_difference_as_percent_of_the_mean_size": 11.8, "mean_absolute_difference_in_changes_between_members_as_percent_of_their_mean_size": 5.1}}}, {"quantity": "the barrier to uniform reversal by the tetragonal structure, in meV per formula unit", "methods_and_checks": ["DFT, from structures that the learned potential PET-MAD proposed. Each semilocal functional has its own relaxations, and any other method is a single point on those of r²SCAN+rVV10. A barrier is its top over the starting state, so it leaves out the larger climb from any lower structure on the way. Barriers have no measured values. The nearest checks against measurements follow, for r²SCAN+rVV10. The steepest slope of a uniform reversal's energy against its polarisation, on the route where it's least, against the coercive fields along c of (111) HfO2 films with Ce, Y or Zr: 7.7 times as large on 5 values (mark 50%). This missed our marks. Films switch by nuclei and moving walls."], "members": [{"member": "n = 0 (Zr32O64)", "r²SCAN+rVV10": 42.2, "r²SCAN": 40.8, "PBEsol": 41.5, "LDA": 39.0, "HSE06": 41.1, "RPA@r²SCAN": 45.6}, {"member": "n = 1 (Zr30LaYO63)", "r²SCAN+rVV10": 37.6, "r²SCAN": 35.8, "PBEsol": 34.6, "LDA": 33.3, "HSE06": 33.5}, {"member": "n = 2 (Zr28La2Y2O62)", "note": "No value, as the reversed state distorted past our own limits for counting it as that phase, or changed its variant."}], "agreement": {"margin": 2.0, "all methods": {"on_each_member's_sign": {"agree": 2, "disagree": 0}, "on_each_pair's_order": {"agree": 1, "disagree": 0}}, "r²SCAN against r²SCAN+rVV10": {"on_each_member's_sign": {"agree": 2, "disagree": 0}, "on_each_pair's_order": {"agree": 1, "disagree": 0}, "mean_difference": -1.6, "mean_absolute_difference_as_percent_of_the_mean_size": 4.0, "mean_absolute_difference_in_changes_between_members_as_percent_of_their_mean_size": 8.7}, "PBEsol against r²SCAN+rVV10": {"on_each_member's_sign": {"agree": 2, "disagree": 0}, "on_each_pair's_order": {"agree": 1, "disagree": 0}, "mean_difference": -1.85, "mean_absolute_difference_as_percent_of_the_mean_size": 4.6, "mean_absolute_difference_in_changes_between_members_as_percent_of_their_mean_size": 50.0}, "LDA against r²SCAN+rVV10": {"on_each_member's_sign": {"agree": 2, "disagree": 0}, "on_each_pair's_order": {"agree": 1, "disagree": 0}, "mean_difference": -3.75, "mean_absolute_difference_as_percent_of_the_mean_size": 9.4, "mean_absolute_difference_in_changes_between_members_as_percent_of_their_mean_size": 23.9}, "HSE06 against r²SCAN+rVV10": {"on_each_member's_sign": {"agree": 2, "disagree": 0}, "on_each_pair's_order": {"agree": 1, "disagree": 0}, "mean_difference": -2.6, "mean_absolute_difference_as_percent_of_the_mean_size": 6.5, "mean_absolute_difference_in_changes_between_members_as_percent_of_their_mean_size": 65.2}}}, {"quantity": "the barrier to uniform reversal across the cation planes, in meV per formula unit", "methods_and_checks": ["DFT, from structures that the learned potential PET-MAD proposed. Each semilocal functional has its own relaxations, and any other method is a single point on those of r²SCAN+rVV10. A barrier is its top over the starting state, so it leaves out the larger climb from any lower structure on the way. Barriers have no measured values. The nearest checks against measurements follow, for r²SCAN+rVV10. The steepest slope of a uniform reversal's energy against its polarisation, on the route where it's least, against the coercive fields along c of (111) HfO2 films with Ce, Y or Zr: 7.7 times as large on 5 values (mark 50%). This missed our marks. Films switch by nuclei and moving walls."], "members": [{"member": "n = 0 (Zr32O64)", "r²SCAN+rVV10": 129.1, "r²SCAN": 142.4, "PBEsol": 134.8, "LDA": 130.7, "HSE06": 163.8, "RPA@r²SCAN": 144.0}, {"member": "n = 1 (Zr30LaYO63)", "r²SCAN+rVV10": 123.8, "r²SCAN": 134.7, "PBEsol": 127.5, "LDA": 125.5, "HSE06": 153.5}, {"member": "n = 2 (Zr28La2Y2O62)", "note": "No value, as the reversed state relaxed to a structure nearer to the tetragonal phase."}], "agreement": {"margin": 2.0, "all methods": {"on_each_member's_sign": {"agree": 2, "disagree": 0}, "on_each_pair's_order": {"agree": 1, "disagree": 0}}, "r²SCAN against r²SCAN+rVV10": {"on_each_member's_sign": {"agree": 2, "disagree": 0}, "on_each_pair's_order": {"agree": 1, "disagree": 0}, "mean_difference": 12.1, "mean_absolute_difference_as_percent_of_the_mean_size": 9.6, "mean_absolute_difference_in_changes_between_members_as_percent_of_their_mean_size": 45.3}, "PBEsol against r²SCAN+rVV10": {"on_each_member's_sign": {"agree": 2, "disagree": 0}, "on_each_pair's_order": {"agree": 1, "disagree": 0}, "mean_difference": 4.7, "mean_absolute_difference_as_percent_of_the_mean_size": 3.7, "mean_absolute_difference_in_changes_between_members_as_percent_of_their_mean_size": 37.7}, "LDA against r²SCAN+rVV10": {"on_each_member's_sign": {"agree": 2, "disagree": 0}, "on_each_pair's_order": {"agree": 1, "disagree": 0}, "mean_difference": 1.65, "mean_absolute_difference_as_percent_of_the_mean_size": 1.3, "mean_absolute_difference_in_changes_between_members_as_percent_of_their_mean_size": 1.9}, "HSE06 against r²SCAN+rVV10": {"on_each_member's_sign": {"agree": 2, "disagree": 0}, "on_each_pair's_order": {"agree": 1, "disagree": 0}, "mean_difference": 32.2, "mean_absolute_difference_as_percent_of_the_mean_size": 25.5, "mean_absolute_difference_in_changes_between_members_as_percent_of_their_mean_size": 94.3}}}, {"quantity": "the barrier on the lowest free path found, in meV per formula unit", "methods_and_checks": ["DFT, from structures that the learned potential PET-MAD proposed. Each semilocal functional has its own relaxations, and any other method is a single point on those of r²SCAN+rVV10. A barrier is its top over the starting state, so it leaves out the larger climb from any lower structure on the way. On a free path the rows of atoms needn't reverse in step, so its barrier depends on the cell's size. The main method is r²SCAN+rVV10. The other methods have only the saddle that is highest in the main one. Barriers have no measured values. The nearest checks against measurements follow, for r²SCAN+rVV10. The steepest slope of a uniform reversal's energy against its polarisation, on the route where it's least, against the coercive fields along c of (111) HfO2 films with Ce, Y or Zr: 7.7 times as large on 5 values (mark 50%). This missed our marks. Films switch by nuclei and moving walls."], "members": [{"member": "n = 0 (Zr32O64)", "note": "Its rows are in step at its top.", "r²SCAN+rVV10": 42.2, "r²SCAN": 40.8, "PBEsol": 41.6, "LDA": 38.3, "HSE06": 40.9}, {"member": "n = 1 (Zr30LaYO63)", "note": "Its own record lists a doubt. In r²SCAN and PBEsol no saddle was found near the free path's top, so it has no value there.", "r²SCAN+rVV10": 32.7, "LDA": 27.0, "HSE06": 28.8}, {"member": "n = 2 (Zr28La2Y2O62)", "note": "No value, for a reason that its own record gives."}], "agreement": {"margin": 2.0, "all methods": {"on_each_member's_sign": {"agree": 2, "disagree": 0}, "on_each_pair's_order": {"agree": 1, "disagree": 0}}, "LDA against r²SCAN+rVV10": {"on_each_member's_sign": {"agree": 2, "disagree": 0}, "on_each_pair's_order": {"agree": 1, "disagree": 0}, "mean_difference": -4.8, "mean_absolute_difference_as_percent_of_the_mean_size": 12.8, "mean_absolute_difference_in_changes_between_members_as_percent_of_their_mean_size": 18.9}, "HSE06 against r²SCAN+rVV10": {"on_each_member's_sign": {"agree": 2, "disagree": 0}, "on_each_pair's_order": {"agree": 1, "disagree": 0}, "mean_difference": -2.6, "mean_absolute_difference_as_percent_of_the_mean_size": 6.9, "mean_absolute_difference_in_changes_between_members_as_percent_of_their_mean_size": 27.4}}}, {"quantity": "the polarisation that reverses by the tetragonal structure, in μC/cm²", "methods_and_checks": ["DFT, from structures that the learned potential PET-MAD proposed. Each semilocal functional has its own relaxations, and any other method is a single point on those of r²SCAN+rVV10. The nearest checks against measurements follow, for r²SCAN+rVV10. The polarisation by the tetragonal route, against spontaneous ones inferred from Y-doped HfO2 films: 12% off on 3 values (mark 20%). This met our marks. That polarisation, against √3 times the remanent one of (111) HfO2 films with Ce, Y or Zr: 2.1 times as large on 5 values (mark 20%); the changes are 46% off; 2 of 2 go the right way. This missed our marks. A remanent value counts only the part of a film that is polar and switches."], "members": [{"member": "n = 0 (Zr32O64)", "r²SCAN+rVV10": 53.7, "r²SCAN": 51.7, "PBEsol": 54.5, "LDA": 56.4}, {"member": "n = 1 (Zr30LaYO63)", "r²SCAN+rVV10": 47.4, "r²SCAN": 45.6, "PBEsol": 48.1, "LDA": 49.5}, {"member": "n = 2 (Zr28La2Y2O62)", "note": "No value, as the reversed state distorted past our own limits for counting it as that phase, or changed its variant."}], "agreement": {"margin": 0.3, "all methods": {"on_each_member's_sign": {"agree": 2, "disagree": 0}, "on_each_pair's_order": {"agree": 1, "disagree": 0}}, "r²SCAN against r²SCAN+rVV10": {"on_each_member's_sign": {"agree": 2, "disagree": 0}, "on_each_pair's_order": {"agree": 1, "disagree": 0}, "mean_difference": -1.9, "mean_absolute_difference_as_percent_of_the_mean_size": 3.8, "mean_absolute_difference_in_changes_between_members_as_percent_of_their_mean_size": 3.2}, "PBEsol against r²SCAN+rVV10": {"on_each_member's_sign": {"agree": 2, "disagree": 0}, "on_each_pair's_order": {"agree": 1, "disagree": 0}, "mean_difference": 0.75, "mean_absolute_difference_as_percent_of_the_mean_size": 1.5, "mean_absolute_difference_in_changes_between_members_as_percent_of_their_mean_size": 1.6}, "LDA against r²SCAN+rVV10": {"on_each_member's_sign": {"agree": 2, "disagree": 0}, "on_each_pair's_order": {"agree": 1, "disagree": 0}, "mean_difference": 2.4, "mean_absolute_difference_as_percent_of_the_mean_size": 4.7, "mean_absolute_difference_in_changes_between_members_as_percent_of_their_mean_size": 9.5}}}, {"quantity": "the polarisation that reverses across the cation planes, in μC/cm²", "methods_and_checks": ["DFT, from structures that the learned potential PET-MAD proposed. Each semilocal functional has its own relaxations, and any other method is a single point on those of r²SCAN+rVV10. The nearest checks against measurements follow, for r²SCAN+rVV10. The polarisation by the tetragonal route, against spontaneous ones inferred from Y-doped HfO2 films: 12% off on 3 values (mark 20%). This met our marks. That polarisation, against √3 times the remanent one of (111) HfO2 films with Ce, Y or Zr: 2.1 times as large on 5 values (mark 20%); the changes are 46% off; 2 of 2 go the right way. This missed our marks. A remanent value counts only the part of a film that is polar and switches."], "members": [{"member": "n = 0 (Zr32O64)", "r²SCAN+rVV10": 66.5, "r²SCAN": 67.8, "PBEsol": 66.2, "LDA": 66.1}, {"member": "n = 1 (Zr30LaYO63)", "r²SCAN+rVV10": 65.3, "r²SCAN": 66.7, "PBEsol": 65.4, "LDA": 65.4}, {"member": "n = 2 (Zr28La2Y2O62)", "note": "No value, as the reversed state relaxed to a structure nearer to the tetragonal phase."}], "agreement": {"margin": 0.3, "all methods": {"on_each_member's_sign": {"agree": 2, "disagree": 0}, "on_each_pair's_order": {"agree": 1, "disagree": 0}}, "r²SCAN against r²SCAN+rVV10": {"on_each_member's_sign": {"agree": 2, "disagree": 0}, "on_each_pair's_order": {"agree": 1, "disagree": 0}, "mean_difference": 1.35, "mean_absolute_difference_as_percent_of_the_mean_size": 2.0, "mean_absolute_difference_in_changes_between_members_as_percent_of_their_mean_size": 8.3}, "PBEsol against r²SCAN+rVV10": {"on_each_member's_sign": {"agree": 2, "disagree": 0}, "on_each_pair's_order": {"agree": 1, "disagree": 0}, "mean_difference": -0.1, "mean_absolute_difference_as_percent_of_the_mean_size": 0.3, "mean_absolute_difference_in_changes_between_members_as_percent_of_their_mean_size": 33.3}, "LDA against r²SCAN+rVV10": {"on_each_member's_sign": {"agree": 2, "disagree": 0}, "on_each_pair's_order": {"agree": 1, "disagree": 0}, "mean_difference": -0.15, "mean_absolute_difference_as_percent_of_the_mean_size": 0.4, "mean_absolute_difference_in_changes_between_members_as_percent_of_their_mean_size": 41.7}}}]}